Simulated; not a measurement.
{"formula": "Ti2RhAuAl2", "space_group": "P-6m2", "property": "plasma frequency and Fermi velocity", "method": {"name": "r²SCAN", "program": "The DFT code and BoltzTraP2 26.3.1", "known_error": "In our tests on 28 metals, its plasma frequencies missed the measured ones by 13% in the median and were mostly too high, most of all in the magnets Fe and FeSn, at 1.7 and 2.6 times the measured."}, "notes": ["BoltzTraP2 interpolated the bands from 1272 irreducible k-points. The sums over the Fermi surface are at 300 K, without spin–orbit coupling. The plasma frequency is Drude's, unscreened. All electrons are taken to have one mean free path λ, which isn't calculated. Correlations that make electrons heavier are left out.", "These are the figures of the magnetic order that is given, and can change much with that order.", "The remaining notes are on the crystal's structure and ground state.", "r²SCAN can give a metal moments that are too large, or that the real one lacks, and can choose the wrong order."], "values": {"plasma_frequency_eV": 2.98, "rms_fermi_velocity_1e5_m_per_s": 3.31, "resistivity_times_mean_free_path_1e-16_ohm_m2": 20.2, "lowest_plasma_frequency_eV": 2.47, "highest_plasma_frequency_eV": 3.2, "resistivity_times_mean_free_path_along_best_axis_1e-16_ohm_m2": 18.9, "resistivity_times_mean_free_path_along_worst_axis_1e-16_ohm_m2": 23.2}, "structure": {"cell": {"a": 4.413, "c": 5.537}, "sites": [["Ti", "2g", 0, 0, 0.2308], ["Rh", "1c", "1/3", "2/3", 0], ["Au", "1f", "2/3", "1/3", 0.5], ["Al", "1d", "1/3", "2/3", 0.5], ["Al", "1e", "2/3", "1/3", 0]], "relaxed_in": "r²SCAN", "starting_structure": "a calculated one from the Open Quantum Materials Database"}, "ground_state": {"method": "r²SCAN", "program": "dft", "energy_above_hull_meV_per_atom": 57, "magnetic_order": "antiferromagnetic"}, "notes_on_the_results": {"notes": ["The plasma frequency is 3.20 eV in the ab plane and 2.47 along c, with a root mean square of 2.98. On their own k-mesh, these sums have 0.48 states per eV and atom at the Fermi level.", "The resistivity times λ is 18.9 × 10⁻¹⁶ Ω m² in the ab plane and 23.2 along c, with a harmonic mean of 20.2."]}, "run_times": {"this_property": ["r²SCAN single point with band energies, 8 runs (12 atoms, 864 k-points, spin-polarised): from 46 s (bands at 78 k-points) to 89 s (bands at 320 k-points) on 16 vCPUs (AMD EPYC), summing to 9.6 min.", "BoltzTraP2, band interpolation and Boltzmann transport, 4 runs (12 atoms, 14 bands): from 4 s (78 irreducible k-points) to 14 s (1,272 irreducible k-points) on 4 vCPUs (AMD EPYC), summing to 31 s.", "Together these used 2.6 vCPU-hours."]}}